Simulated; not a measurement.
{"formula": "Er2WO6", "space_group": "P2/c", "property": "Bader charges", "method": {"name": "r²SCAN, with Bader's analysis of the density", "program": "our DFT code", "known_error": "In our tests on ten compounds of lanthanides with 4f in the core, our DFT code's charge on the lanthanide was 0.03 to 0.08 e higher than VASP's, and no other element's differed by more."}, "notes": ["Sites are numbered by element in the order of the structure's list, and are given only where an element's atoms differ by 0.05 e or more.", "A Bader charge is not an oxidation state: in a salt it's usually smaller, and in an alloy it also counts how the atoms share the space.", "Our own script averages the atoms' charges, and gives any maximum of the density on a bond between two like atoms of a non-metal or metalloid to those atoms.", "The values leave out spin–orbit coupling.", "The remaining notes are on the crystal's structure and ground state.", "Er is calculated as trivalent, with its 4f electrons held in the core, so their moment and levels are left out. Its PAW file is pslibrary's, regenerated with an added f projector that was set by agreement with VASP.", "The gap in r²SCAN is usually too narrow, but the 4f levels that are left out, above all Pr's and Tb's, can really lie inside a wide gap, and make the real one narrower still.", "The ground state's values with spin–orbit coupling are our DFT code's without it, plus the changes that VASP finds in r²SCAN, since our DFT code can't add it with our PAW files that hold 4f electrons in the core."], "values": {"mean_charges_e": {"Er": 2.25, "W": 3.13, "O": -1.27}, "charges_of_unlike_sites_e": {"O1": -1.19, "O2": -1.21, "O3": -1.3, "O4": -1.34, "O5": -1.24, "O6": -1.35}, "mean_basin_volumes_Å3": {"Er": 12.2, "W": 8.9, "O": 12.6}}, "structure": {"cell": {"a": 7.559, "b": 5.286, "c": 11.255, "beta": 104.71}, "sites": [["Er", "2e", 0, 0.182, 0.25], ["Er", "2f", 0.5, 0.2381, 0.25], ["Er", "4g", 0.2976, 0.3144, 0.9219], ["W", "4g", 0.221, 0.2456, 0.6132], ["O", "4g", 0.0115, 0.1419, 0.8875], ["O", "4g", 0.133, 0.3477, 0.4507], ["O", "4g", 0.2111, 0.4845, 0.2292], ["O", "4g", 0.2865, 0.036, 0.7728], ["O", "4g", 0.3507, 0.0264, 0.07], ["O", "4g", 0.438, 0.4623, 0.6035]], "relaxed_in": "r²SCAN", "starting_structure": "a calculated one from the Materials Project"}, "ground_state": {"method": "r²SCAN", "program": "our DFT code", "energy_above_hull_meV_per_atom": 0, "magnetic_order_without_4f_moments": "none"}, "run_times": {"this_property": ["Our DFT code, r²SCAN single point with Bader charges (36 atoms, 96 k-points): 33 s on 16 vCPUs (AMD EPYC)."]}}